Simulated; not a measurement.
{"formula": "YCrS3", "space_group": "Pnma", "property": "band gap", "method": {"name": "HSE06, without phonons or spin–orbit coupling", "program": "dft", "known_error": "In our tests on 44 magnetic insulators of 3d metals, HSE06 missed the measured gap, mostly an edge of absorption, by 0.7 eV on average, and was usually too wide."}, "notes": ["HSE06 can open a false gap in a magnetic chalcogenide, pnictide or intermetallic compound of V, Cr, Fe, Co or Ni that is really a metal, or make a real gap far too wide: in one of our tests three times the measured one.", "The remaining notes are on the crystal's structure and ground state.", "r²SCAN can choose the wrong magnetic order, or give one to a crystal that really has none."], "caution": "The crystal's structure or ground state is in some doubt; see the notes after the results.", "structure": {"cell": {"a": 6.785, "b": 9.063, "c": 6.201}, "sites": [["Y", "4c", 0.1023, 0.25, 0.4594], ["Cr", "4a", 0, 0, 0], ["S", "4c", 0.4679, 0.25, 0.6268], ["S", "8d", 0.1876, 0.5582, 0.6778]], "relaxed_in": "r²SCAN", "starting_structure": "a calculated one from the Alexandria database"}, "values": {"band_gap_eV": 1.34, "gap_type": "direct", "valence_top_at": "Γ", "conduction_bottom_at": "Γ", "least_direct_gap_eV": 1.34}, "ground_state": {"method": "r²SCAN", "program": "dft", "energy_above_hull_meV_per_atom": 19, "band_gap_eV": 0.87, "magnetic_order": "ferromagnetic", "kind_of_order_is_decided_in_this_method": false}, "notes_on_the_results": {"notes": ["Both edges belong to the majority spin.", "The remaining notes are on the crystal's structure and ground state.", "The magnetic order is undecided, since the lowest states are too close to rank with confidence.", "The gap depends on the order: in r²SCAN and on the same k-points, another state, with opposed spins and no net moment, has a gap that is 0.23 eV wider."]}, "run_times": {"this_property": ["HSE06 single point with band energies (20 atoms, 24 k-points, bands at 7 k-points, spin-polarised): 80 s on 16 vCPUs (AMD EPYC).", "PBEsol+U single point, 6 runs (20 atoms, 8 k-points, spin-polarised): 11 to 12 s each on 4 vCPUs (AMD EPYC), summing to 69 s.", "PBEsol+U search for the lowest filling of the orbitals (20 atoms, 8 k-points, spin-polarised, light settings): 9 s on 4 vCPUs (AMD EPYC).", "HSE06 single point with band energies (20 atoms, 24 k-points, bands at 7 k-points, spin-polarised): 6.2 min on 16 vCPUs (AMD EPYC).", "Together these used 2.1 vCPU-hours."]}}